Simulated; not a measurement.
{"formula": "LiFe6Ge4", "space_group": "R-3m", "property": "magnetic ground state among collinear orders", "method": {"name": "r²SCAN", "program": "dft", "known_error": "On metals of V to Ni other than oxides and halides in our tests, it told rightly whether a magnet has a net moment or is an antiferromagnet in 82 of 96, made strong magnets' net moments 14% too large on average, and gave moments to 13 of 22 that have no magnetic order. Its competing phases and elements may have used one too. Put on one zero, their energies agreed within 0.13 meV per atom in nine of ten, but about one magnetic run in fifty ended in another state."}, "notes": ["The moments are spins alone, and a site's is that within a sphere whose radius is about 0.4 of its atom's shortest bond.", "A label such as Ge1 counts that element's sites, in the structure's order.", "r²SCAN can give a metal moments that are too large, or that the real one lacks, and can choose the wrong order."], "caution": "Some of these results are doubtful; see the notes after them.", "values": {"magnetic_order": "antiferromagnetic", "kind_of_order_is_decided_in_this_method": true, "net_moment_μB_per_formula_unit": 0.0, "site_moments_μB": {"Fe": [2.58, -2.58], "Ge1": [0.12, -0.12]}, "list_of_orders": [{"order": "the ground state's order (spins opposed in none of the Fe–Fe pairs at 2.47 Å, none at 2.58 Å, none at 2.80 Å and all at 4.14 Å)", "energy_meV_per_magnetic_atom": -24}, {"order": "spins opposed in none of the Fe–Fe pairs at 2.47 Å, none at 2.58 Å, all at 2.80 Å and all at 4.14 Å", "energy_meV_per_magnetic_atom": -7.1}, {"order": "parallel spins", "energy_meV_per_magnetic_atom": 0}, {"order": "spins opposed in none of the Fe–Fe pairs at 2.47 Å, none at 2.58 Å, all at 2.80 Å and none at 4.14 Å", "energy_meV_per_magnetic_atom": 45}]}, "structure": {"cell": {"a": 5.043, "c": 19.687}, "sites": [["Li", "3a", 0, 0, 0], ["Fe", "18h", 0.1698, 0.8302, 0.2298], ["Ge", "6c", 0, 0, 0.1269], ["Ge", "6c", 0, 0, 0.3328]], "relaxed_in": "r²SCAN", "starting_structure": "a measured one from the Crystallography Open Database"}, "ground_state": {"method": "r²SCAN", "program": "dft", "energy_above_hull_meV_per_atom": 0}, "notes_on_the_results": {"notes": ["By their coarse meshes of k-points, the list's energies can be several meV off.", "Spins are parallel out to 3.85 Å, and opposed in all of the Fe–Fe pairs at 4.08 Å and in none at 4.37 Å. The spins form (001) layers 2.5 to 4.1 Å apart, two up and two down.", "This is the lowest state found from 14 collinear starts. The list's distances and energies, per Fe, are from rougher runs with fewer k-points, on the structure relaxed from parallel spins. With the two compared states relaxed and with the full k-points, this state lies 30 meV per Fe below parallel spins. The list leaves out further states, from +114 up."]}}